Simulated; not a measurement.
{"formula": "HgAuI3", "space_group": "P-1", "property": "orbital make-up of the electronic states", "method": {"name": "r²SCAN+rVV10, with Löwdin's projections of the states", "program": "our DFT code", "known_error": "In our tests on 61 crystals, our DFT code and VASP agreed within 0.05 eV on a centre and 1 point on a share nine times in ten, but another choice of orbitals often changes a share by 10 to 60% of itself, and typically moves a centre by 0.1 eV, or by 0.3 for an early metal's d and 0.7 for a metal's p."}, "notes": ["Our DFT code projects the states on free atoms' orbitals, made orthogonal by Löwdin's method, and our own script averages over energy, so counts and shares are approximate.", "A shell's centre is the mean energy of the middle 80% of its filled states, over all its element's atoms, and its marks are the means around their 10% and 90% points. Its count includes its share of the bonds, so a formally empty shell has one too.", "Energies are from the valence-band top, and states are counted down to −12 eV, or −17 for Hg 5d and I 5p. A shell may have gaps between its marks, so its centre is a mean and needn't be a level. Weight in a distant band can pull a mark far out, and the centre too.", "The shares of the highest filled and the lowest empty state are means over any states that are degenerate with them. Those within 0.3 eV can differ, since a flatter band nearby can outweigh that state.", "These states are calculated without spin–orbit coupling, which would split Au 5d, Hg 5d and I 5p.", "The remaining notes are on the crystal's structure and ground state.", "In our tests on compounds of Rh, Ir, Pd, Pt or Au with oxygen or a halogen, the gap in r²SCAN+rVV10 was typically 30 to 50% narrower than HSE06's, which may itself be too wide.", "With spin–orbit coupling a gap in r²SCAN+rVV10 is usually too narrow, so it needn't be nearer the real one than the gap without."], "caution": "Some of these results are doubtful; see the notes after them.", "values": {"filled_shells": {"Hg 5d": {"electrons_per_atom": 10.0, "centre_eV": -6.48, "lower_mark_eV": -6.8, "upper_mark_eV": -5.7}, "Au 5d": {"electrons_per_atom": 9.7, "centre_eV": -2.38, "lower_mark_eV": -3.9, "upper_mark_eV": -1.0}, "I 5p": {"electrons_per_atom": 5.3, "centre_eV": -2.05, "lower_mark_eV": -4.7, "upper_mark_eV": -0.5}}, "shares_within_0.3_eV_of_the_valence_band_top_percent": {"I 5p": 72, "Au 5d": 20, "Hg 5d": 2, "the rest": 6}, "shares_within_0.3_eV_of_the_conduction_band_bottom_percent": {"I 5p": 43, "Au 5d": 3, "the rest": 54}, "shares_of_the_highest_filled_state_percent": {"I 5p": 72, "Au 5d": 20, "Hg 5d": 1, "the rest": 6}, "shares_of_the_lowest_empty_state_percent": {"I 5p": 40, "Au 5d": 7, "the rest": 53}}, "structure": {"cell": {"a": 4.386, "b": 8.127, "c": 10.731, "alpha": 77.29, "beta": 87.58, "gamma": 80.29}, "sites": [["Hg", "2i", 0.3165, 0.3115, 0.3335], ["Au", "2i", 0.2671, 0.7536, -0.0007], ["I", "2i", 0.0539, 0.409, 0.8229], ["I", "2i", 0.2153, 0.7455, 0.4908], ["I", "2i", 0.4526, 0.0616, 0.1801]], "relaxed_in": "r²SCAN+rVV10", "starting_structure": "a calculated one from the Alexandria database"}, "ground_state": {"method": "r²SCAN+rVV10", "program": "our DFT code", "energy_above_hull_meV_per_atom": 47, "magnetic_order": "none"}, "notes_on_the_results": {"notes": ["The rest of the states lies in shells that aren't named, such as most elements' outer s, or in no orbital, as between the atoms. At the conduction-band bottom it is so large that the named shells are a poor description. Most metals' empty p shells aren't projected on, so their neighbours' counts and shares take in part of that weight.", "The remaining notes are on the crystal's structure and ground state.", "The crystal's relaxation moved far from the starting structure."]}, "run_times": {"this_property": ["Our DFT code, r²SCAN+rVV10 single point with density of states (10 atoms, 72 k-points, 546-point k-mesh for the density of states): 27 s on 16 vCPUs (AMD EPYC)."]}}